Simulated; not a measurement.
{"formula": "Cs4CaPu3O12", "space_group": "R-3", "property": "relaxed structure and formation energy", "method": {"name": "r²SCAN+U (U = 1 eV on Pu)", "program": "dft", "known_error": "On 18 oxides and halides of Np and Pu in our tests, each left out of the fit of its elements' energies, it missed measured formation enthalpies by 0.04 eV per atom on average, but, partly against estimated enthalpies, it put some halides 0.05 to 0.27 too low."}, "notes": ["A learned potential took the relaxation's first steps, and DFT finished it. No distortion of lower symmetry was looked for, except any that an order of spins or orbitals brings, so the crystal may be unstable against one.", "The values with spin–orbit coupling rest on a further run, with no atom moved and the spins started along c. All the others leave it out.", "The hull is built from a list of measured and predicted phases of these elements, in the same method. Most of those were relaxed by a learned potential and then loosely by DFT, which in a few left the potential's cell as it was.", "The energies of the metals with a U, and of O₂, F₂ and Cl₂, each have a shift that is fitted to measured formation enthalpies.", "The density takes Pu's mass number as 244.", "A label such as Cs1 counts that element's sites, in the structure's order.", "The crystal's structure is within 0.1 Å of space group Im-3.", "The formation energy is relative to bcc Cs, fcc Ca, Pu's fitted energy and O₂'s fitted energy.", "Our list of phases has no other structure of this formula, so none was compared.", "The moments on plutonium are the spins alone, without the orbital moment, which opposes the spin and is usually as large or larger. The real moments on plutonium, and their order, may be quite different, or they may vanish.", "Plutonium has no stable isotope, so this crystal is radioactive.", "The formation energy isn't corrected for spin–orbit coupling.", "In our tests on NpO₂ and PuO₂, the gap in r²SCAN+U was 0.9 to 1.4 eV too narrow (against the measured gaps in McCleskey et al., J. Appl. Phys. 113, 013515, 2013).", "r²SCAN+U can choose the wrong magnetic order, or give one to a crystal that really has none."], "caution": "Some of these results are doubtful; see the notes after them.", "values": {"formation_energy_eV_per_atom": -2.558, "energy_above_hull_meV_per_atom": 47, "band_gap_eV": 1.22, "density_g_per_cm3": 7.24, "volume_Å3_per_atom": 17.14, "magnetic_order": "ferromagnetic", "kind_of_order_is_decided_in_this_method": false, "net_moment_μB_per_formula_unit": 6.0, "band_gap_with_spin_orbit_eV": 1.13, "dimensions_of_bonding": 3, "is_polar": false, "nearest_neighbours_Å": {"Pu–O": 1.94, "Ca–O": 2.47, "Cs–O": 3.12}, "neighbours": {"Cs1": "12 O at 3.12 Å [CsO₁₂ cuboctahedron]", "Cs2": "12 O at 3.12 to 3.15 Å [CsO₁₂ cuboctahedron]", "Ca": "6 O at 2.47 Å [CaO₆ octahedron]", "Pu": "6 O (2 at 1.94, 2 at 2.02 and 2 at 2.39 Å) [PuO₆ octahedron, uneven bonds]", "O1": "2 Pu at 2.02 and 2.39 Å (180° apart) and 4 Cs (3 at 3.12 and 1 at 3.13 Å)", "O2": "1 Pu at 1.94 Å, 1 Ca at 2.47 Å and 4 Cs (2 at 3.12, 1 at 3.14 and 1 at 3.15 Å)"}, "shortest_distances_of_other_pairs_Å": {"Cs–Ca": 3.81, "Cs–Pu": 3.81}, "lowest_mixture_of_other_formulas": [{"formula": "Cs2PuO4", "space_group": "I4/mmm", "share_of_atoms": 0.613, "formation_energy_eV_per_atom": -2.437, "structure_is_from": "the Materials Project"}, {"formula": "Ca2Pu2O7", "space_group": "P-1", "share_of_atoms": 0.275, "formation_energy_eV_per_atom": -3.259, "structure_is_by_analogy": true}, {"formula": "CsPuO4", "space_group": "P2_1/c", "share_of_atoms": 0.075, "formation_energy_eV_per_atom": -2.352, "structure_is_by_analogy": true}, {"formula": "CsO2", "space_group": "C2/c", "share_of_atoms": 0.037, "formation_energy_eV_per_atom": -1.056, "structure_is_from": "our own calculations"}], "energy_above_that_mixture_meV_per_atom": 47}, "structure": {"cell": {"a": 12.483, "c": 7.622}, "sites": [["Cs", "3a", 0, 0, 0], ["Cs", "9e", 0.5, 0, 0], ["Ca", "3b", 0, 0, 0.5], ["Pu", "9d", 0.5, 0, 0.5], ["O", "18f", 0.0138, 0.2567, 0.9856], ["O", "18f", 0.092, 0.1862, 0.6879]], "relaxed_in": "r²SCAN+U (U = 1 eV on Pu)", "before_relaxation": {"source": "a calculated one from the Alexandria database", "space_group": "Im-3m", "cell": {"a": 8.836}, "sites": [["Cs", "8c", 0.25, 0.25, 0.25], ["Ca", "2a", 0, 0, 0], ["Pu", "6b", 0, 0.5, 0.5], ["O", "12d", 0.25, 0, 0.5], ["O", "12e", 0.2802, 0, 0]]}}, "notes_on_the_results": {"notes": ["The crystal's relaxation began in space group Im-3m with 20 atoms in the primitive cell, and didn't keep that symmetry.", "Through its 6 O, Ca shares corners with 6 Pu. Through its 6 O, Pu shares corners with 2 Ca and 4 Pu (Pu–O–Pu 180°). That count leaves out Cs.", "The magnetic order is undecided, since the lowest states are too close to rank with confidence.", "The gap depends on the order: in r²SCAN+U and on the same k-points, another state, with opposed spins and no net moment, has a gap that is 0.08 eV wider.", "Occupations of the f shells' natural orbitals, out of 1 for each spin, with U = 1 eV on Pu: Pu, majority 0.99, 0.98, 0.55, 0.46, 0.27, 0.20, 0.19 and minority 0.36, 0.30, 0.18, 0.16, 0.13, 0.09, 0.00. These 5f orbitals are found without spin–orbit coupling, which would mix them, so the real states are combinations of them.", "The electrons with a U may settle in several states, and this is the lowest that a search found in this cell. The orbitals with a U have less symmetry than the starting structure, and the atoms were free to follow. An order of f orbitals can distort a crystal far more here than it really does.", "Whether the band gap is direct is left open, since the calculated cell is nearly 4 copies of a smaller one, whose bands it folds together."]}, "run_times": {"relaxation_and_ground_state": ["The learned potential PET-OMat, first guess at the structure, which DFT may not use (20 atoms): 6 s on 4 vCPUs (Intel Xeon).", "r²SCAN+U single point, 10 runs (20 atoms): from 18 s (3×3×3 k-mesh, light settings) to 5.8 min (3×3×3 k-mesh, spin-polarised) on 4 vCPUs (Intel Xeon), summing to 14 min.", "r²SCAN+U single point, 6 runs (spin-polarised): from 20 s (20 atoms, 3×3×3 k-mesh) to 91 s (40 atoms, 16 k-points, light settings) on 16 vCPUs, summing to 5.0 min.", "r²SCAN+U search for the lowest filling of the orbitals, 3 runs (20 atoms, 2×2×2 k-mesh, spin-polarised, light settings): 42 s to 8.9 min each on 4 vCPUs (Intel Xeon), summing to 13 min.", "r²SCAN+U relaxation, 7 runs (spin-polarised): from 56 s (20 atoms, 160 k-points, 2 steps) to 42 min (40 atoms, 80 k-points, 4 steps) on 16 vCPUs, summing to 70 min.", "r²SCAN+U single point with band energies, 4 runs (20 atoms, spin-polarised): from 26 s (3×3×3 k-mesh, bands at 11 k-points) to 1.8 min (160 k-points, bands at 56 k-points) on 16 vCPUs (Intel Xeon), summing to 4.5 min.", "r²SCAN+U+SOC single point with band energies (20 atoms, 3×3×3 k-mesh, bands at 11 k-points): 2.2 min on 16 vCPUs (Intel Xeon).", "Together these used 24 vCPU-hours."]}}